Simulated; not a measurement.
{"formula": "KFeP2O7", "space_group": "P2_1/c", "property": "orbital make-up of the electronic states", "method": {"name": "r²SCAN+U (U = 2.5 eV on Fe), with Löwdin's projections of the states", "program": "our DFT code", "known_error": "In our tests on eleven compounds of Cr to Ni, VASP's U, which acts on other orbitals than our DFT code's, gave the d states 1 to 9 points more of the valence edge, in one made the lowest empty state another band's, and moved the d states' centre up by up to 0.4 eV and the anion's p down by up to 0.6 in the five where those were compared, while another choice of orbitals often changes a share by 10 to 60% of itself."}, "notes": ["Our DFT code projects the states on free atoms' orbitals, made orthogonal by Löwdin's method, and our own script averages over energy, so counts and shares are approximate.", "A shell's centre is the mean energy of the middle 80% of its filled states, over all its element's atoms, and its marks are the means around their 10% and 90% points. Its count includes its share of the bonds, so a formally empty shell has one too.", "What a shell has below the lowest energy that is counted, as in the 2s bands of N, O and F, is left out, so its count can be short.", "Energies are from the valence-band top, and states are counted down to −12 eV, or −17 for K 3p. A shell may have gaps between its marks, so its centre is a mean and needn't be a level. Weight in a distant band can pull a mark far out, and the centre too.", "The U lowers the filled states of the shell that it acts on and raises the empty ones, so these figures depend on its size.", "The shares of the highest filled and the lowest empty state are means over any states that are degenerate with them. Those within 0.3 eV can differ, since a flatter band nearby can outweigh that state.", "The rest of the states lies in shells that aren't named, such as most elements' outer s, or in no orbital, as between the atoms. Most metals' empty p shells aren't projected on, so their neighbours' counts and shares take in part of that weight.", "The remaining notes are on the crystal's structure and ground state.", "In our tests on oxides, the gap in r²SCAN with a U missed measured ones by 0.5 eV on average, and was about as often too wide as too narrow.", "r²SCAN+U can choose the wrong magnetic order, or give one to a crystal that really has none."], "values": {"filled_shells": {"K 3p": {"electrons_per_atom": 6.0, "centre_eV": -11.09, "lower_mark_eV": -11.1, "upper_mark_eV": -11.0}, "Fe 3d": {"electrons_per_atom": 5.6, "centre_eV": -5.72, "lower_mark_eV": -7.6, "upper_mark_eV": -1.9}, "P 3p": {"electrons_per_atom": 1.1, "centre_eV": -5.24, "lower_mark_eV": -8.6, "upper_mark_eV": -2.3}, "O 2p": {"electrons_per_atom": 5.1, "centre_eV": -2.87, "lower_mark_eV": -6.9, "upper_mark_eV": -0.6}}, "shares_within_0.3_eV_of_the_valence_band_top_percent": {"O 2p": 95, "Fe 3d": 3, "the rest": 2}, "shares_within_0.3_eV_of_the_conduction_band_bottom_percent": {"Fe 3d": 91, "O 2p": 7, "P 3p": 1, "the rest": 1}, "shares_of_the_highest_filled_state_percent": {"O 2p": 96, "Fe 3d": 3, "the rest": 1}, "shares_of_the_lowest_empty_state_percent": {"Fe 3d": 92, "O 2p": 5, "P 3p": 1, "the rest": 1}}, "structure": {"cell": {"a": 7.361, "b": 10.065, "c": 8.238, "beta": 106.59}, "sites": [["K", "4e", 0.1758, 0.1776, 0.0539], ["Fe", "4e", 0.2355, 0.5993, 0.2607], ["P", "4e", 0.1333, 0.5967, 0.8304], ["P", "4e", 0.4426, 0.6381, 0.6918], ["O", "4e", 0.0025, 0.0065, 0.2218], ["O", "4e", 0.0798, 0.7341, 0.7538], ["O", "4e", 0.1428, 0.5911, 0.0141], ["O", "4e", 0.3206, 0.6074, 0.5144], ["O", "4e", 0.3421, 0.562, 0.8164], ["O", "4e", 0.3588, 0.0808, 0.7677], ["O", "4e", 0.4533, 0.7155, 0.2416]], "relaxed_in": "r²SCAN+U (U = 2.5 eV on Fe)", "starting_structure": "a measured one from the Crystallography Open Database"}, "ground_state": {"method": "r²SCAN+U", "program": "our DFT code", "energy_above_hull_meV_per_atom": 0, "magnetic_order": "antiferromagnetic"}, "notes_on_the_results": {"notes": ["The highest energy at which K 3p holds most of the states is −11.03 eV, and the next band begins 1.10 eV above that."]}, "run_times": {"this_property": ["Our DFT code, r²SCAN+U single point with density of states (44 atoms, 48 k-points, 336-point k-mesh for the density of states, spin-polarised): 7.5 min on 16 vCPUs (AMD EPYC)."]}}